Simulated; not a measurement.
{"formula": "Zr5FeBi2", "space_group": "Pbam", "property": "electric field gradients and quadrupole couplings", "method": {"name": "r²SCAN", "program": "dft", "known_error": "In our tests on 74 crystals, none a known magnet or with a U, 83 quadrupole couplings lay typically 10% from the measured ones, but small ones can be far off, and in four salts with nearly degenerate d orbitals Fe's Mössbauer splittings were mostly 1.6 to 3 times too large."}, "notes": ["The gradients are for atoms at rest. Vzz is the tensor's principal value of largest size. A coupling is the size of eQVzz/h, for the isotope's tabulated quadrupole moment Q (Stone, IAEA, INDC(NDS)-0833, 2021, and for Bi arXiv:2503.19488). A site's number counts its element's sites in the structure's order. The gradients are calculated with harder PAW data than usual, which can change the gradients at elements other than Bi by about a tenth.", "Spin–orbit coupling is left out, which can move the gradients at and beside Bi. In our tests it moved some heavy elements' by next to nothing, and Bi's in Bi₂Se₃ by over half.", "The gradients are those of the magnetic state, whose order, uneven filling of the orbitals or slight distortion can give a site a gradient or an asymmetry that the structure's symmetry forbids. Where it makes a site's atoms differ, the largest is given. An NQR line leaves out the hyperfine field of that order, which would split it.", "The remaining notes are on the crystal's structure and ground state.", "r²SCAN puts the magnetic metals Cr, Fe and Co too low in energy beside many of their compounds, so one that has been made can seem unstable, most of all where that element is among its competing phases.", "r²SCAN can give a metal moments that are too large, or that the real one lacks, and can choose the wrong order."], "caution": "Some of these results are doubtful; see the notes after them.", "structure": {"cell": {"a": 7.38, "b": 11.731, "c": 4.178}, "sites": [["Zr", "2a", 0, 0, 0], ["Zr", "4g", 0.1324, 0.3142, 0], ["Zr", "4h", 0.1846, 0.5653, 0.5], ["Fe", "2c", 0, 0.5, 0], ["Bi", "4h", 0.0724, 0.8222, 0.5]], "relaxed_in": "r²SCAN", "starting_structure": "a calculated one from the Alexandria database"}, "values": {"sites": {"Zr1": {"Vzz_1e21_V_per_m2": -2.83, "asymmetry": 0.5, "isotope": "91Zr", "quadrupole_coupling_size_MHz": 12.1, "highest_NQR_line_MHz": 3.46}, "Zr2": {"Vzz_1e21_V_per_m2": -3.77, "asymmetry": 0.8, "isotope": "91Zr", "quadrupole_coupling_size_MHz": 16.0, "highest_NQR_line_MHz": 4.38}, "Zr3": {"Vzz_1e21_V_per_m2": 8.43, "asymmetry": 0.41, "isotope": "91Zr", "quadrupole_coupling_size_MHz": 35.9, "highest_NQR_line_MHz": 10.4}, "Fe": {"Vzz_1e21_V_per_m2": 7.52, "asymmetry": 0.68}, "Bi": {"Vzz_1e21_V_per_m2": -9.99, "asymmetry": 0.92, "Vzz_axis": "along c", "isotope": "209Bi", "quadrupole_coupling_size_MHz": 102, "highest_NQR_line_MHz": 15.8}}}, "ground_state": {"method": "r²SCAN", "program": "dft", "energy_above_hull_meV_per_atom": 90, "magnetic_order": "ferrimagnetic"}, "notes_on_the_results": {"notes": ["By Löwdin's projections, Bi's p orbital along the axis of Vzz holds 1.28 electrons, and the two across it 1.26 each on average. These counts move charge from anions to cations, so they compare only between sites with like neighbours, and to about 0.03 electron. In our tests an imbalance of under 0.2 electron followed the gradient poorly.", "At Zr1, Zr2, Zr3 and Fe, a coarser mesh of k-points may change the gradient by up to a quarter, or by 0.04 × 10²¹ V/m² where it is small.", "Where the asymmetry is near 1, Vzz's sign and axis say little."]}, "run_times": {"this_property": ["r²SCAN single point with electric field gradients, 2 runs (16 atoms, spin-polarised, 800 eV cutoff): 3.8 min (528 k-points) and 19 min (240 k-points) on 32 vCPUs.", "r²SCAN single point with electric field gradients, 2 runs (16 atoms, 528 k-points, spin-polarised, 800 eV cutoff): 13 to 14 min each on 16 vCPUs (Intel Xeon).", "r²SCAN single point with electric field gradients, with its SCF unconverged (16 atoms, 528 k-points, spin-polarised, 800 eV cutoff): 24 min on 16 vCPUs (Intel Xeon).", "r²SCAN single point (16 atoms, 240 k-points, spin-polarised): 12 min on 16 vCPUs (Intel Xeon).", "Together these used 29 vCPU-hours."]}}